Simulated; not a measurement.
{"formula": "Ti2PdAuAl2", "space_group": "P-6m2", "property": "magnetic ground state among collinear orders", "method": {"name": "r²SCAN", "program": "dft", "known_error": "On metals with no moment on V to Ni or in an f shell in our tests, it told rightly whether a magnet has a net moment or is an antiferromagnet in 4 of 7, gave moments to 7 of 18 that have no magnetic order, and made weak magnets' moments several times too large. Its competing phases and elements may have used any of our builds. Put on one zero, their energies agreed within 0.13 meV per atom in nine of ten, but about one magnetic run in fifty ended in another state."}, "notes": ["The moments are spins alone, and a site's is that within a sphere whose radius is about 0.4 of its atom's shortest bond.", "The values with spin–orbit coupling rest on a further run, with no atom moved and the spins started along c. All the others leave it out.", "The polarisation is averaged over about 0.1 eV.", "r²SCAN can give a metal moments that are too large, or that the real one lacks, and can choose the wrong order."], "caution": "Some of these results are doubtful; see the notes after them.", "structure": {"cell": {"a": 4.403, "c": 5.695}, "sites": [["Ti", "2g", 0, 0, 0.2413], ["Pd", "1c", "1/3", "2/3", 0], ["Au", "1f", "2/3", "1/3", 0.5], ["Al", "1d", "1/3", "2/3", 0.5], ["Al", "1e", "2/3", "1/3", 0]], "relaxed_in": "r²SCAN", "starting_structure": "a calculated one from the Open Quantum Materials Database"}, "values": {"magnetic_order": "ferromagnetic", "kind_of_order_is_decided_in_this_method": true, "net_moment_μB_per_formula_unit": 1.85, "magnetisation_T": 0.23, "site_moments_μB": {"Ti": 0.69, "Pd": 0.06, "Au": 0.04}, "spin_polarisation_at_fermi_level_percent": 4, "with_spin_orbit": {"sizes_of_spin_moments_μB": {"Ti": 0.68}, "net_spin_moment_μB_per_formula_unit": 1.81}, "without_it_on_the_same_k_points": {"sizes_of_spin_moments_μB": {"Ti": 0.69}, "net_spin_moment_μB_per_formula_unit": 1.83}, "list_of_orders": [{"order": "parallel spins", "energy_meV_per_magnetic_atom": 0}, {"order": "spins opposed in none of the Ti–Ti pairs at 2.75 Å, none at 2.94 Å and 2/3 at 4.41 Å", "energy_meV_per_magnetic_atom": 9.8}, {"order": "spins opposed in none of the Ti–Ti pairs at 2.75 Å, all at 2.94 Å and 2/3 at 4.41 Å", "energy_meV_per_magnetic_atom": 24}, {"order": "spins opposed in none of the Ti–Ti pairs at 2.75 Å, all at 2.94 Å and none at 4.41 Å (0.5 μB on Ti)", "energy_meV_per_magnetic_atom": 29}, {"order": "spins opposed in all of the Ti–Ti pairs at 2.75 Å, none at 2.94 Å and 2/3 at 4.41 Å (0.5 μB on Ti)", "energy_meV_per_magnetic_atom": 55}]}, "ground_state": {"method": "r²SCAN", "program": "dft", "energy_above_hull_meV_per_atom": 33}, "notes_on_the_results": {"notes": ["By their coarse meshes of k-points, the list's energies can be several meV off.", "This is the lowest state found from nine collinear starts. The list's distances and energies, per Ti, are from rougher runs with fewer k-points, on the structure relaxed from parallel spins. With the two compared states relaxed and with the full k-points, the best other state lies 8.7 meV per Ti higher. The list leaves out further states, from +59 up."]}}